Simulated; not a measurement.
{"stack_from_the_bottom_up": "NiAl(110) | IrAl(110)", "subject": "The electrical resistance and the adhesion of a clean, sharp join of two conductors, as at the floor of a via in a chip's wiring.", "series": ["Sharp joins with NiAl(110) (what changes is the other conductor, and with it the match of the lattices)", "Sharp joins with IrAl(110) (what changes is the other conductor, and with it the match of the lattices)"], "method": {"structure": "Plane-wave PAW r²SCAN in our DFT code, at 0 K, with a smooth cutoff centred on 570 eV and no spin–orbit coupling. The slab has 40 atoms and 24 Å², with vacuum beyond it and a dipole correction. Its crystals share one plane lattice, at which each bulk was relaxed along the normal. Each lead's outer planes keep that bulk's spacing, and the upper ones move as one block. The rest was relaxed with 32 k-points in the plane and 0.2 eV of Gaussian smearing, without spin.", "search": "The learned potentials PET-MAD-XS and PET-MAD proposed forms, in 360 relaxations and short anneals. Those varied each crystal's translation and twin, and the number of each lead's atoms at its face (by whole formula units), which come from or go to its bulk. 2 of 2 independent searches ended within 0.01 J/m² of PET-MAD's lowest. r²SCAN relaxed 1 form, and the lowest that kept both leads' crystals whole is given. The faces, their terminations and orientation, and the repeat were chosen, and not searched. The interfaces were kept sharp, so mixing and reaction weren't tried.", "resistance": "Landauer transmission at zero bias between two semi-infinite perfect crystals, from plane-wave PAW DFT in our DFT code, in r²SCAN, PBEsol, LAK (the meta-GGA of Lebeda, Aschebrock and Kümmel) and PBEsol+SOC (with spin–orbit coupling), all on one structure. The junction's potential comes from a slab of 84 atoms, with about 15 Å or more of each crystal, k-points that span 38 Å or more, a Gaussian smearing of 0.1 eV and no search for lower electronic states. Each crystal's potential comes from a bulk run of its own. The plane waves fade out smoothly around 570 eV in r²SCAN, 360 eV in PBEsol, 570 eV in LAK and 360 eV in PBEsol+SOC. The conductance per area, G, is averaged over the electrons' energies at 300 K, with the atoms at rest, and is summed over 1,876 inequivalent k-points in r²SCAN, which the program refined. With G₁ and G₂ the perfect crystals' ballistic conductances, the specific resistance is 1/G − (1/G₁ + 1/G₂)/2, a formula that takes the arriving electrons' directions to be randomised. 1 fΩ m² is 10⁻¹⁵ Ω m².", "adhesion": "The work of adhesion parts two materials. A bare lead is left with a perfect, pure face, for which any atoms come from or go to its bulk. Each half keeps the stack's plane lattice, and was shaken and relaxed by r²SCAN, with no search for reconstructions. The energies are single points with 72 k-points and 0.15 eV of smearing, extrapolated to none, each with a search for lower electronic states, which tries other magnetic orders in r²SCAN only. PBEsol and RPBE use r²SCAN's structures, scaled evenly to their own mean volume of the two leads."}, "checks_and_errors": {"resistance": "This method missed its lab check. On sharp joins of 27 pairs of elemental metals, the main method differed from the resistances measured in cold, mostly sputtered multilayers by a factor of 1.8 on average, with 16 too high, and several off by over threefold. A magnet counted by a quarter of the sum of its two spins' resistances. Without the 4 pairs that mix most in those samples the mean factor was 1.6. Where two pairs' measurements differ by over 75%, it ordered them rightly 83% of the time. Through a layer of h-BN it was many orders of magnitude under the one measurement, whose transferred sheet may not have been in clean contact. We found no usable measurement for a conducting liner, a residue or a compound's join. As a second code, SIESTA with TBtrans repeated 88 of our smaller junctions in PBEsol, on the same structures and by the same formula. Of those, 53 had a liner or residue, and 81 were drawn at random. It gave no result on 2 more. It hadn't finished 2 more. Our DFT code's whole resistance differed from SIESTA's by a median 1.9%, and by at most 17%.", "adhesion": "Works of adhesion missed our lab check, on 12 similar pairs, nearly all with Cu. Clean cells at 0 K differed from the measurements, most of which were made hot, by 99% of their size on average (10 too high).", "our_tests_of_these_stacks": "In 12 stacks, longer leads with refined k-points moved the resistance by under 4%, but by 9% through graphene. In eight, denser k-points moved the work by under 1%. Relaxing 4 Å more of each lead moved the work by up to 3%, and the resistance by up to 4% in six joins and by 5, 9 and 21% through three crystalline films. In 12 joins drawn at random, a search of twice the effort from another seed found a form over 0.01 J/m² lower once, by 0.02 J/m². Another orientation can change both values far more. ", "limits": "A real join is often rough, mixed or contaminated. A small repeat has no widely spaced misfit dislocations, and fixes the crystals' orientation and strain."}, "layers_in_r²SCAN": {"lower NiAl": {"crystal": "CsCl type", "surface_cells": 2, "principal_strains_in_the_plane_percent": [2.3, 2.3], "strain_along_the_normal_percent": -1.4}, "upper IrAl": {"crystal": "CsCl type", "surface_cells": 2, "principal_strains_in_the_plane_percent": [-2.2, -2.2], "strain_along_the_normal_percent": 1.6, "least_angle_between_its_closest_rows_and_those_of_the_crystal_below_deg": 0}, "atoms_added_to_the_lower_and_the_upper_lead's_perfect_face": [0, 0]}, "resistance": {"by_method": {"r²SCAN": {"specific_resistance_fOhm_m2": 4.22, "conductance_per_fOhm_m2": 0.161, "perfect_crystal's_ballistic_conductance_per_fOhm_m2": {"lower NiAl": 1.01, "upper IrAl": 0.335}, "percent_of_channels_reflected": {"lower NiAl": 84.0, "upper IrAl": 51.9}, "percent_that_must_reflect_for_want_of_a_channel_at_the_same_wavevector_of_this_cell": {"lower NiAl": 75.0, "upper IrAl": 23.0}, "program's_estimate_of_the_k_sum's_error_in_the_conductance_percent": 0.8}, "PBEsol": {"specific_resistance_fOhm_m2": 3.89, "conductance_per_fOhm_m2": 0.1723, "perfect_crystal's_ballistic_conductance_per_fOhm_m2": {"lower NiAl": 1.01, "upper IrAl": 0.353}, "percent_of_channels_reflected": {"lower NiAl": 82.9, "upper IrAl": 51.2}, "percent_that_must_reflect_for_want_of_a_channel_at_the_same_wavevector_of_this_cell": {"lower NiAl": 73.0, "upper IrAl": 23.0}, "program's_estimate_of_the_k_sum's_error_in_the_conductance_percent": 0.8}, "LAK": {"specific_resistance_fOhm_m2": 4.69, "conductance_per_fOhm_m2": 0.1465, "perfect_crystal's_ballistic_conductance_per_fOhm_m2": {"lower NiAl": 1.0, "upper IrAl": 0.306}, "percent_of_channels_reflected": {"lower NiAl": 85.4, "upper IrAl": 52.2}, "percent_that_must_reflect_for_want_of_a_channel_at_the_same_wavevector_of_this_cell": {"lower NiAl": 77.0, "upper IrAl": 23.0}, "change_in_the_resistance_on_every_other_k_point_percent": -5.7}, "PBEsol+SOC": {"specific_resistance_fOhm_m2": 4.61, "conductance_per_fOhm_m2": 0.1511, "perfect_crystal's_ballistic_conductance_per_fOhm_m2": {"lower NiAl": 1.01, "upper IrAl": 0.33}, "percent_of_channels_reflected": {"lower NiAl": 85.0, "upper IrAl": 54.3}, "percent_that_must_reflect_for_want_of_a_channel_at_the_same_wavevector_of_this_cell": {"lower NiAl": 75.0, "upper IrAl": 24.0}, "program's_estimate_of_the_k_sum's_error_in_the_conductance_percent": 0.9}}, "range_across_methods_as_percent_of_their_mean": 18.4, "what_it_adds_to_a_via_of_10_by_10_nm_in_r²SCAN_ohm": 42.2, "specific_resistance_if_the_join_scattered_every_electron_at_random_from_r²SCAN's_leads_fOhm_m2": 1.99}, "adhesion": {"lower NiAl | upper IrAl": {"work_of_adhesion_J_m2": {"r²SCAN": 3.82, "PBEsol": 3.91, "RPBE": 3.12}, "work_functions_of_the_parted_faces_in_r²SCAN_eV": {"lower half": 4.84, "upper half": 5.06}}}, "with_copper_for_comparison": {"Cu(111) | NiAl(110)": {"specific_resistance_fOhm_m2": {"r²SCAN": 0.364, "PBEsol": 0.358, "LAK": 0.374}, "work_of_adhesion_J_m2": {"r²SCAN": 2.78, "PBEsol": 2.93, "RPBE": 2.12}}, "Cu(111) | IrAl(110)": {"specific_resistance_fOhm_m2": {"r²SCAN": 5.2, "PBEsol": 4.75, "LAK": 6.27, "PBEsol+SOC": 5.09}, "work_of_adhesion_J_m2": {"r²SCAN": 3.13, "PBEsol": 3.31, "RPBE": 2.43}}}, "bonds_and_charges_in_r²SCAN": {"lower NiAl | upper IrAl": {"spacing_of_the_two_first_layers_A": 2.06, "their_ranges_of_heights_A": [0.09, 0.05], "pairs_of_the_two_materials": {"Al-Al": {"shortest_A": 2.94}, "Al-Ir": {"shortest_A": 2.59, "within_3.14_A": {"per_nm2": 16.5, "mean_A": 2.59}}, "Ni-Al": {"shortest_A": 2.47, "within_3.01_A": {"per_nm2": 16.5, "mean_A": 2.48}}, "Ni-Ir": {"shortest_A": 2.91, "within_3.25_A": {"per_nm2": 16.5, "mean_A": 2.91}}}, "atoms_at_the_interface": {"lower NiAl": {"Al": {"atoms": 2, "mean_bader_charge_e": 2.0}, "Ni": {"atoms": 2, "mean_bader_charge_e": -1.56}}, "upper IrAl": {"Ir": {"atoms": 2, "mean_bader_charge_e": -2.7}, "Al": {"atoms": 2, "mean_bader_charge_e": 2.27}}}}, "the leads' deeper relaxed planes": {"lower NiAl": {"Al": {"atoms": 4, "mean_bader_charge_e": 1.83}, "Ni": {"atoms": 4, "mean_bader_charge_e": -1.86}}, "upper IrAl": {"Ir": {"atoms": 4, "mean_bader_charge_e": -2.3}, "Al": {"atoms": 4, "mean_bader_charge_e": 2.34}}}, "net_bader_charge_e_per_nm2": {"lower NiAl": 3.2, "upper IrAl": -3.2}}, "structure": {"about": "The relaxed slab. Its first 8 atoms and its next 8 are perfect crystal, which the lower and the upper lead continue.", "cell_A": [[5.0726, 0.0, 0.0], [1.6909, 4.7825, 0.0], [0.0, 0.0, 32.0]], "atoms_A": [["Al", 2.536, 0.0, 8.496], ["Al", 0.845, 2.391, 8.496], ["Ni", 0.0, 0.0, 8.496], ["Ni", 3.382, 2.391, 8.496], ["Al", 2.536, 3.587, 6.5], ["Al", 4.227, 1.196, 6.5], ["Ni", 5.073, 3.587, 6.5], ["Ni", 1.691, 1.196, 6.5], ["Ir", 5.071, 3.583, 23.009], ["Ir", 1.689, 1.192, 23.009], ["Al", 2.534, 3.583, 23.009], ["Al", 4.225, 1.192, 23.009], ["Ir", -0.002, -0.004, 25.16], ["Ir", 3.38, 2.387, 25.16], ["Al", 2.534, -0.004, 25.16], ["Al", 0.843, 2.387, 25.16], ["Al", 2.54, 3.588, 14.442], ["Al", 4.231, 1.197, 14.442], ["Ni", 5.077, 3.588, 14.532], ["Ni", 1.695, 1.196, 14.532], ["Al", 0.854, 2.396, 12.494], ["Al", 2.544, 0.004, 12.494], ["Ni", 3.39, 2.396, 12.463], ["Ni", 0.009, 0.005, 12.463], ["Al", 4.233, 1.199, 10.485], ["Al", 2.542, 3.59, 10.485], ["Ni", 1.697, 1.199, 10.476], ["Ni", 5.079, 3.591, 10.476], ["Ir", 0.002, -0.001, 16.577], ["Ir", 3.383, 2.39, 16.577], ["Al", 2.538, -0.001, 16.528], ["Al", 0.847, 2.39, 16.528], ["Ir", 1.691, 1.194, 18.719], ["Ir", 5.073, 3.585, 18.72], ["Al", 4.228, 1.194, 18.709], ["Al", 2.537, 3.585, 18.709], ["Ir", 3.381, 2.388, 20.852], ["Ir", -0.001, -0.003, 20.852], ["Al", 0.845, 2.388, 20.88], ["Al", 2.535, -0.003, 20.88]]}, "run_times": ["r²SCAN relaxation of a bulk crystal, in our DFT code, 2 runs (2 atoms): 9 s each on 16 vCPUs (AMD EPYC).", "r²SCAN relaxation of the bulk crystals on their common plane lattice, in our DFT code (2 atoms): 45 s on 16 vCPUs (AMD EPYC).", "search for the stack's forms with the learned potentials PET-MAD-XS and PET-MAD, 2 runs (40 atoms): 152 to 195 s each on 16 vCPUs (AMD EPYC, Intel Xeon).", "r²SCAN relaxation of the stack, in our DFT code (40 atoms): 84 s on 16 vCPUs (Intel Xeon).", "r²SCAN single point, in our DFT code, 3 runs (20 to 40 atoms): 176 to 494 s each on 16 vCPUs (AMD EPYC).", "r²SCAN relaxation of one of the parted halves, in our DFT code, 2 runs (20 atoms): 28 to 93 s each on 16 vCPUs (AMD EPYC, Intel Xeon).", "PBEsol relaxation of a bulk crystal, in our DFT code, 2 runs (2 atoms): 12 to 21 s each on 16 vCPUs (AMD EPYC, Intel Xeon).", "PBEsol single point, in our DFT code, 3 runs (20 to 40 atoms): 87 to 496 s each on 16 vCPUs (AMD EPYC, Intel Xeon).", "RPBE relaxation of a bulk crystal, in our DFT code, 2 runs (2 atoms): 15 to 18 s each on 16 vCPUs (AMD EPYC).", "RPBE single point, in our DFT code, 3 runs (20 to 40 atoms): 92 to 202 s each on 16 vCPUs (AMD EPYC, Intel Xeon).", "r²SCAN transmission in our DFT code, 2 runs (84 atoms): 43 to 196 s each on one H100.", "PBEsol transmission in our DFT code, 2 runs (84 atoms): 39 to 101 s each on one H100.", "LAK transmission in our DFT code (84 atoms): 39 s on one H100.", "PBEsol+SOC transmission in our DFT code, 2 runs (84 atoms): 122 to 423 s each on one H100."]}